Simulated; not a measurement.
{"formula": "RuGe", "space_group": "P2_13", "property": "second-order optical susceptibility", "method": {"name": "r²SCAN perturbation theory to third order, for the electrons at low frequency with the ions held", "program": "The DFT code, with our own scripts for the figures over directions", "known_error": "The error of these figures isn't known, since our tests against measurement counted no such run."}, "notes": ["The response has local fields but no excitons, and keeps r²SCAN's own gap, which is about 0.2 eV on its k-mesh, though a mesh can miss the band edges.", "A direction in square brackets is a lattice vector's.", "The remaining notes are on the crystal's structure and ground state.", "In an intermetallic compound, boride, carbide or silicide of a transition metal, the gap in r²SCAN can be too wide as well as too narrow."], "caution": "Some of these results are doubtful; see the notes after them.", "structure": {"cell": {"a": 4.854}, "sites": [["Ru", "4a", 0.3727, 0.3727, 0.3727], ["Ge", "4a", 0.6639, 0.6639, 0.6639]], "relaxed_in": "r²SCAN", "starting_structure": "a calculated one from the Materials Project"}, "values": {"powder_d_pm_per_V": null, "largest_d_with_pump_and_harmonic_polarised_alike_pm_per_V": null}, "ground_state": {"method": "r²SCAN", "program": "dft", "energy_above_hull_meV_per_atom": 7, "magnetic_order": "none"}, "notes_on_the_results": {"notes": ["This run failed a check, so its figures are only in these notes, as calculated, and aren't given as values. In r²SCAN the gap is only 0.18 eV, which is too small for us to rely on a response of third order. In r²SCAN the least direct gap is only 0.29 eV, which is too small for us to rely on a response of third order. The program's own bound on the numerical error of its third-order response, in r²SCAN, stayed over a quarter of the largest entry on the meshes that were tried.", "d = χ⁽²⁾/2 in pm/V, with x, y and z along a, b and c: d₁₄ = +7956, and symmetry gives the rest.", "Kurtz and Perry's root mean square over orientations, as for a powder, is 6724 pm/V. With the pump and its harmonic polarised alike, d reaches 9186 pm/V, along [111].", "The electrons' refractive index at low frequency is 6.546. Miller's ratio, the powder's d over the cube of the mean susceptibility of 41.8, is 0.092 pm/V.", "The k-points, the basis and the real-space grids leave an error of up to about 72% of the largest entry of χ⁽²⁾. That is the program's own bound, whose part from the k-points was 2 to 25 times the true error in our tests.", "The remaining notes are on the crystal's structure and ground state.", "Learned potentials relaxed some other structures of this formula and put them higher, and DFT didn't calculate them, so one may still be lower."]}, "run_times": {"this_property": ["r²SCAN DFPT Raman tensors and χ⁽²⁾ with their ground state, 2 runs (8 atoms, 8×8×8 k-mesh for the field's response in a reduced basis): 5.7 min (5×5×5 k-mesh) and 6.9 min (7×7×7 k-mesh) on 16 vCPUs (AMD EPYC)."]}}